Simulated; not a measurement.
{"formula": "Sr2CaWO6", "space_group": "P2_1/c", "property": "relaxed structure and ground state", "method": {"name": "B3LYP", "program": "dft", "in_general": "The crystal is relaxed with density functional theory in a plane-wave PAW code, using B3LYP, a hybrid functional that was fitted to molecules, with a fifth of exact exchange, with spin. DFT starts from a learned potential's guess (PET-MAD or PET-OMat) where that lies near the starting structure, and from the starting structure too where the guess goes far. A few collinear magnetic orders are tried wherever a moment survives, and the relaxation keeps the starting symmetry unless such an order lowers it. All this is at 0 K, for perfectly ordered crystals, without zero-point energy, spin–orbit coupling, a Hubbard U or long-range dispersion forces. Here r²SCAN relaxes each crystal first and searches its magnetic orders. B3LYP then relaxes it again on a coarser k-mesh, and its energy is corrected to the usual mesh by the change that r²SCAN shows between the two. In HSE06, where we tested it, that leaves an error of about 2 meV per atom in an insulator, and up to 20 in a metal. Where both functionals give a crystal no moments and a gap of over 0.15 eV, and r²SCAN shows that the coarser mesh displaces its structure, that is corrected in the same way."}, "structure": {"cell": {"a": 5.799, "b": 5.932, "c": 10.1, "beta": 125.17}, "sites": [["Sr", "4e", 0.2385, 0.0434, 0.7482], ["Ca", "2a", 0, 0, 0], ["W", "2d", 0.5, 0, 0.5], ["O", "4e", 0.1925, 0.186, 0.4601], ["O", "4e", 0.2689, 0.734, 0.4505], ["O", "4e", 0.3589, 0.0298, 0.2747]], "relaxed_in": "B3LYP", "starting_structure": "a measured one from the Crystallography Open Database", "before_relaxation": {"space_group": "P2_1/c", "cell": {"a": 5.8, "b": 5.813, "c": 10.047, "beta": 125.23}, "sites": [["Sr", "4e", 0.2488, 0.0358, 0.7498], ["Ca", "2a", 0, 0, 0], ["W", "2d", 0.5, 0, 0.5], ["O", "4e", 0.181, 0.169, 0.458], ["O", "4e", 0.299, 0.717, 0.46], ["O", "4e", 0.355, 0.018, 0.276]]}}, "values": {"volume_Å3_per_atom": 14.2, "density_g_per_cm3": 5.79, "formation_energy_eV_per_atom": -3.05, "band_gap_eV": 4.93, "least_direct_gap_eV": 4.99, "magnetic_order": "none"}, "measured": ["Measured at 293 K: a = 5.800 Å, b = 5.813 Å, c = 10.047 Å and β = 125.23° (Madariaga et al., Acta Crystallographica B, 2010; COD 2104688). The relaxed volume is 2.6% larger. In the measured cell, the relaxed fractional coordinates put every atom within 0.18 Å of its measured place."], "notes_on_the_results": {"notes": ["Relaxed Sr₂CaWO₆: space group P2_1/c, 20 atoms in the primitive cell, 14.20 Å³ per atom, 5.79 g/cm³", "Neighbours: Sr has 8 O at 2.51 to 2.95 Å [2 more O at 3.36 to 3.45 Å]. Ca has 6 O (2 at 2.32, 2 at 2.33 and 2 at 2.35 Å) [CaO₆ octahedron]. W has 6 O (4 at 1.93 and 2 at 1.94 Å) [WO₆ octahedron]. O1 has 1 W at 1.93 Å, 1 Ca at 2.32 Å and 3 Sr (1 at 2.54, 1 at 2.81 and 1 at 2.89 Å). O2 has 1 W at 1.94 Å, 1 Ca at 2.35 Å and 3 Sr (1 at 2.55, 1 at 2.76 and 1 at 2.95 Å). O3 has 1 W at 1.93 Å, 1 Ca at 2.33 Å and 2 Sr at 2.51 and 2.60 Å. The shortest Sr–Ca distance is 3.40 Å and Sr–W 3.42 Å.", "DFT ends in this structure both from the starting structure and from a learned potential's guess. Those two relaxations were in r²SCAN, from whose result B3LYP went on.", "Formation energy: −3.050 eV per atom, from fcc Sr (space group Fm-3m), fcc Ca (space group Fm-3m), bcc W (space group Im-3m) and O₂ molecules.", "Magnetism: no moments.", "r²SCAN had relaxed the crystal to 13.86 Å³ per atom.", "Band gap (B3LYP): 4.93 eV, indirect, from a point near k = (0.4, 0, −0.71) to Γ. The least direct gap is 4.99 eV, at Γ. On this structure r²SCAN's gap is 3.55 eV, from a point near k = (0.03, 0.37, 0.26) to Γ, and its least direct gap is 3.60 eV. Here k is in the reciprocal axes of the conventional cell."]}, "run_times": {"this_calculation": ["r²SCAN single point, 4 runs (20 atoms): from 5 s (12 k-points) to 31 s (150 k-points) on 4 vCPUs, summing to 61 s.", "r²SCAN single point (20 atoms, 150 k-points): 24 s on 16 vCPUs (AMD EPYC).", "r²SCAN relaxation, 2 runs (20 atoms, 4 steps): 9 s (24 k-points) and 16 s (36 k-points) on 4 vCPUs.", "B3LYP relaxation (20 atoms, 12 k-points, 5 steps): 80 s on 16 vCPUs (Intel Xeon).", "r²SCAN single point with band energies, 2 runs (20 atoms, 36 k-points): 7 s (bands at 52 k-points) and 30 s (bands at 97 k-points) on 16 vCPUs (AMD EPYC).", "B3LYP single point with band energies (20 atoms, 24 k-points, bands at 5 k-points): 28 s on 16 vCPUs (AMD EPYC).", "Together these used 51 vCPU-minutes."]}}